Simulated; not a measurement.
{"formula": "Rb2Li2HfSe4", "space_group": "C2/m", "property": "electric field gradients and quadrupole couplings", "method": {"name": "r²SCAN+rVV10", "program": "dft", "known_error": "In our tests on 74 crystals, 83 quadrupole couplings of various elements lay typically 10% from the measured ones, and within 25% four times in five, though small ones can be far off."}, "notes": ["The gradients are for atoms at rest. Vzz is the tensor's principal value of largest size. A coupling is the size of eQVzz/h, for the isotope's tabulated quadrupole moment Q (Stone, IAEA, INDC(NDS)-0833, 2021). A site's number counts its element's sites in the structure's order.", "Spin–orbit coupling is left out, which can move the gradients at and beside Hf. In our tests it moved some heavy elements' by next to nothing, and Bi's in Bi₂Se₃ by over half.", "The remaining notes are on the crystal's structure and ground state.", "The gap in r²SCAN+rVV10 is typically 20 to 30% too narrow, by our tests."], "caution": "Some of these results are doubtful; see the notes after them.", "values": {"sites": {"Rb": {"Vzz_1e21_V_per_m2": -3.32, "asymmetry": 0.23, "isotope": "87Rb", "quadrupole_coupling_size_MHz": 10.7, "highest_NQR_line_MHz": 5.41}, "Li": {"Vzz_1e21_V_per_m2": -0.033, "asymmetry": 0.6, "Vzz_axis": "along b", "isotope": "7Li", "quadrupole_coupling_size_MHz": 0.032, "highest_NQR_line_MHz": 0.017}, "Hf": {"Vzz_1e21_V_per_m2": -11.2, "asymmetry": 0.4, "isotope": "177Hf", "quadrupole_coupling_size_MHz": 911, "highest_NQR_line_MHz": 192}, "Se1": {"Vzz_1e21_V_per_m2": -6.12, "asymmetry": 0.84}, "Se2": {"Vzz_1e21_V_per_m2": -8.57, "asymmetry": 0.79}}}, "structure": {"cell": {"a": 15.05, "b": 4.046, "c": 7.858, "beta": 109.38}, "sites": [["Rb", "4i", 0.1375, 0, 0.5619], ["Li", "4i", 0.3195, 0, 0.0174], ["Hf", "2a", 0, 0, 0], ["Se", "4i", 0.1873, 0, 0.1654], ["Se", "4i", 0.4854, 0, 0.2233]], "relaxed_in": "r²SCAN+rVV10", "starting_structure": "a calculated one from the Alexandria database"}, "ground_state": {"method": "r²SCAN+rVV10", "program": "dft", "energy_above_hull_meV_per_atom": 0, "magnetic_order": "none"}, "notes_on_the_results": {"notes": ["Where the asymmetry is near 1, Vzz's sign and axis say little."]}, "run_times": {"this_property": ["r²SCAN+rVV10 single point with electric field gradients (9 atoms, 200 k-points): 21 s on 16 vCPUs (Intel Xeon)."]}}